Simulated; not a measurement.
{"material": "amorphous Ge₄₇Se₅₃", "family": "selector and phase-change alloys", "design": {"base": "Ge", "second": "Se", "second_percent": 53, "third": null, "third_percent": 0, "fourth": null, "fourth_percent": 0}, "nominal_atomic_percent": {"Ge": 47.0, "Se": 53.0}, "method": "One cell of this glass, which learned potentials quenched from the melt and DFT then relaxed. One cell's values scatter about the glass's. The melts were cooled under a load, which was chosen to bring six trial glasses near their measured densities. So fast a quench leaves more disorder than a real glass has, and the composition may really crystallise or unmix. VASP then calculated the cells in r²SCAN+rVV10 at one k-point, without spin. A cell counts as relaxed if no force is over 0.15 eV/Å. A learned potential proposes how the ions follow a strain or a field, and directions in which it slides are pinned. That can leave one cell's modulus a fifth too high. The moduli are Voigt's averages, an upper bound. Neighbours are counted within 0.4 Å of the sum of their covalent radii but not across four-membered rings, and their means are over the atoms. The mean bond length averages each kind of bond's median. The formation energy is from the elements' crystals and molecules, whose runs had their own cutoff and k-meshes, with no correction. The electrons' responses are plain r²SCAN's. The spectrum is of independent electrons on a finer mesh, with the empty bands raised by HSE06's shift. Tauc's line is fitted where α is 100,000 to 400,000 per cm. The index is at 1550 nm, from that spectrum alone. The index leaves out the defects' absorption, below the Tauc gap or under 0.25 eV in r²SCAN. A nearly gapless cell's index can be a fifth from the others'.", "check_against_measurements": {"summary": "Against measurements on chalcogenide films and glasses, this method's mean error, and its root-mean-square error in a change, were: density 3% low and 4% (32 cases, and 1 with no value); Young's modulus 14% low and 20% (32 cases); index 7% high and 11% (18 cases); dielectric constant κ 4% high and 24% (8 cases, and 2 with no value); Tauc gap 22% low and 29% (27 cases). Over amorphous materials of all sorts, they were 1% high and 2% for 50 bond lengths, and 1% high and 13% for 53 coordination numbers. Between like materials the Tauc gap did no better than predicting no change. There were too few cases to judge dielectric constant κ. No formation energy or thermal conductivity was compared.", "properties": {"density": {"bar": "met", "least_change_taken_as_resolved": "10%"}, "Young's modulus": {"bar": "missed, with an error in a change of 20%, against a bar of 13% and 44% for predicting no change", "least_change_taken_as_resolved": "22%"}, "refractive index": {"bar": "missed, with an error in a change of 11%, against a bar of 3.5% and 22% for predicting no change", "least_change_taken_as_resolved": "13%"}, "mean bond length": {"bar": "missed, with an error in a change of 2.7% among films, against a bar of 2% and 22% for predicting no change", "least_change_taken_as_resolved": "4%"}, "mean coordination number": {"bar": "missed, with an error in a change of 13% (15% among films), against a bar of 10% and 69% for predicting no change", "least_change_taken_as_resolved": "17%"}}, "failed": {"Tauc gap, between like materials": "an error in a change of 29%, against a bar of 9% and 24% for predicting no change"}}, "atoms_in_the_cell": {"Ge": 47, "Se": 53}, "density_g_per_cm3": 4.614, "youngs_modulus_gpa": 28.692, "mean_coordination": 2.88, "mean_bond_length_angstrom": 2.446, "formation_energy_ev_per_atom": -0.141, "bulk_modulus_gpa": 20.227, "shear_modulus_gpa": 11.354, "failures": [], "structure_from_the_learned_potential": {"cubic_cell_side_angstrom": 13.97, "positions_angstrom": {"Ge": [[9.221, 6.213, 8.919], [0.532, 11.655, 13.814], [3.728, 6.976, 12.752], [0.7, 5.18, 3.963], [13.795, 5.504, 10.045], [5.221, 9.422, 8.297], [7.671, 11.956, 10.511], [1.405, 1.743, 4.656], [4.678, 6.736, 9.129], [8.054, 1.747, 13.239], [0.177, 10.83, 7.521], [4.797, 6.747, 1.036], [5.987, 10.749, 13.798], [12.028, 0.819, 0.818], [10.626, 3.871, 1.785], [12.982, 12.852, 8.696], [12.401, 6.622, 0.522], [2.058, 5.555, 11.445], [1.291, 11.343, 3.721], [7.703, 2.665, 8.535], [2.387, 0.661, 12.783], [9.779, 13.584, 8.069], [6.812, 0.45, 5.391], [5.79, 1.461, 3.348], [4.423, 3.738, 13.378], [1.755, 3.96, 7.279], [6.463, 8.57, 1.368], [4.854, 10.595, 4.915], [9.546, 7.853, 3.133], [6.329, 8.843, 3.863], [4.146, 11.443, 9.339], [0.072, 9.329, 12.923], [12.309, 12.878, 5.032], [4.345, 3.373, 4.16], [4.272, 0.096, 1.791], [0.399, 2.155, 13.477], [8.158, 13.349, 0.199], [12.638, 9.032, 4.709], [4.259, 5.849, 4.565], [9.475, 0.688, 3.126], [5.634, 12.468, 6.384], [5.813, 4.267, 11.281], [0.078, 0.313, 10.516], [11.505, 7.553, 11.263], [8.01, 0.546, 10.954], [10.685, 6.401, 6.277], [1.724, 9.216, 11.028]], "Se": [[7.867, 2.297, 2.439], [3.651, 4.348, 9.997], [9.695, 5.71, 4.243], [9.332, 7.997, 7.381], [5.765, 6.853, 11.464], [2.756, 12.353, 13.507], [13.794, 3.478, 5.617], [11.438, 1.977, 3.316], [3.19, 7.028, 2.788], [1.786, 11.345, 10.012], [8.801, 13.212, 4.828], [3.547, 11.327, 3.027], [3.528, 9.507, 6.502], [0.952, 9.083, 4.201], [10.486, 2.304, 13.519], [6.363, 12.562, 1.699], [9.163, 7.17, 11.071], [10.943, 12.199, 9.738], [7.063, 11.039, 7.616], [13.763, 12.247, 2.099], [8.54, 9.601, 4.336], [2.318, 3.289, 2.849], [7.185, 5.025, 8.587], [5.342, 12.378, 11.212], [13.368, 2.464, 11.22], [3.472, 9.327, 12.66], [10.15, 12.967, 1.541], [0.7, 7.595, 0.395], [8.533, 7.346, 1.08], [12.93, 7.038, 5.94], [11.704, 10.665, 6.187], [6.102, 1.433, 9.717], [2.489, 6.077, 6.162], [6.255, 6.884, 5.262], [10.877, 4.752, 7.989], [11.671, 9.433, 12.697], [12.022, 0.432, 7.045], [12.264, 5.458, 12.083], [11.651, 8.8, 2.573], [0.834, 12.619, 5.726], [4.678, 1.309, 13.469], [5.631, 4.519, 1.328], [1.988, 4.164, 13.563], [3.409, 2.348, 6.197], [13.074, 13.073, 12.53], [12.953, 7.854, 9.481], [9.7, 1.793, 9.58], [2.341, 7.692, 9.297], [3.851, 13.208, 7.727], [8.366, 11.256, 12.978], [7.52, 2.584, 6.206], [2.446, 0.619, 10.404], [13.045, 4.522, 1.699]]}}, "structure_relaxed_by_dft": {"cubic_cell_side_angstrom": 13.984, "positions_angstrom": {"Ge": [[9.261, 6.156, 8.952], [0.59, 11.716, 13.786], [3.763, 6.978, 12.765], [0.693, 5.144, 3.901], [13.865, 5.558, 10.006], [5.26, 9.439, 8.269], [7.777, 11.77, 10.562], [1.333, 1.686, 4.488], [4.62, 6.687, 9.078], [8.094, 1.739, 13.176], [0.255, 10.81, 7.512], [4.786, 6.812, 1.081], [5.941, 10.842, 13.799], [12.061, 0.815, 0.825], [10.679, 3.928, 1.832], [13.011, 12.8, 8.675], [12.445, 6.7, 0.558], [2.059, 5.581, 11.471], [1.284, 11.283, 3.685], [7.651, 2.573, 8.6], [2.387, 0.784, 12.805], [9.729, 13.466, 8.148], [6.741, 0.497, 5.367], [5.8, 1.526, 3.303], [4.384, 3.847, 13.419], [1.723, 3.846, 7.262], [6.448, 8.665, 1.396], [4.824, 10.64, 4.883], [9.518, 7.823, 3.129], [6.31, 8.862, 3.907], [4.211, 11.462, 9.364], [0.124, 9.386, 12.922], [12.291, 12.784, 5.028], [4.345, 3.397, 4.179], [4.226, 0.161, 1.791], [0.266, 2.204, 13.358], [8.135, 13.421, 0.259], [12.619, 8.977, 4.74], [4.246, 5.857, 4.633], [9.492, 0.799, 3.175], [5.606, 12.511, 6.34], [5.84, 4.332, 11.316], [0.124, 0.313, 10.46], [11.577, 7.579, 11.293], [8.141, 0.388, 10.979], [10.654, 6.322, 6.241], [1.739, 9.236, 10.998]], "Se": [[7.897, 2.402, 2.482], [3.66, 4.346, 10.028], [9.683, 5.639, 4.183], [9.293, 7.908, 7.376], [5.79, 6.908, 11.427], [2.802, 12.483, 13.534], [13.799, 3.417, 5.562], [11.454, 2.093, 3.415], [3.162, 7.03, 2.837], [1.821, 11.386, 10.015], [8.801, 13.355, 4.905], [3.515, 11.28, 2.944], [3.529, 9.506, 6.484], [0.929, 9.038, 4.253], [10.552, 2.306, 13.524], [6.312, 12.638, 1.727], [9.234, 7.199, 11.067], [11.029, 12.137, 9.798], [7.052, 11.025, 7.494], [13.799, 12.226, 2.064], [8.552, 9.552, 4.387], [2.355, 3.289, 2.783], [7.191, 4.969, 8.77], [5.443, 12.41, 11.232], [13.344, 2.474, 11.042], [3.519, 9.338, 12.617], [10.139, 13.059, 1.594], [0.738, 7.681, 0.449], [8.475, 7.333, 1.087], [12.908, 6.949, 5.931], [11.725, 10.59, 6.257], [6.138, 1.285, 9.825], [2.568, 5.995, 6.339], [6.248, 6.908, 5.314], [10.864, 4.668, 7.955], [11.72, 9.439, 12.777], [11.957, 0.302, 7.03], [12.348, 5.477, 12.106], [11.639, 8.784, 2.595], [0.842, 12.601, 5.672], [4.697, 1.404, 13.505], [5.645, 4.594, 1.358], [1.869, 4.208, 13.562], [3.34, 2.212, 6.092], [13.11, 13.195, 12.563], [12.993, 7.935, 9.497], [9.729, 1.75, 9.516], [2.329, 7.78, 9.2], [3.882, 13.238, 7.755], [8.363, 11.293, 13.048], [7.298, 2.638, 6.278], [2.494, 0.671, 10.43], [13.118, 4.615, 1.804]]}}, "run_times": ["melt and quench on a learned NEP in LAMMPS, and an anneal on PET-MAD-S 1.6, 6 runs (100 atoms): 844 to 1,565 s each on 4 vCPUs (AMD EPYC).", "r²SCAN+rVV10 relaxation in VASP, 6 runs (100 atoms): 319 to 1,264 s each on 16 vCPUs (AMD EPYC, Intel Xeon).", "r²SCAN response to a field in VASP, 4 runs (100 atoms): 2,264 to 3,148 s each on 16 vCPUs (AMD EPYC).", "r²SCAN+rVV10 force constants in VASP, 4 runs (100 atoms): 411 to 595 s each on 16 vCPUs (AMD EPYC, Intel Xeon).", "r²SCAN+rVV10 elastic constants in VASP, 6 runs (100 atoms): 568 to 1,225 s each on 16 vCPUs (AMD EPYC, Intel Xeon).", "HSE06 levels in VASP, 4 runs (100 atoms): 133 to 157 s each on 16 vCPUs (AMD EPYC, Intel Xeon).", "r²SCAN optical spectrum in VASP, 4 runs (100 atoms): 314 to 632 s each on 16 vCPUs (AMD EPYC, Intel Xeon)."]}